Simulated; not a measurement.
{"formula": "Ni15CuAl4", "space_group": "P4/mmm", "property": "Bader charges", "method": {"name": "r²SCAN, with Bader's analysis of the density", "program": "our DFT code", "known_error": "In our tests on over 100 crystals, our DFT code's and VASP's mean charges of an element differed by 0.01 e in the median, and by about 0.3 e at most, in perchlorates, where our DFT code's match a calculation with all the electrons."}, "notes": ["Sites are numbered by element in the order of the structure's list, and are given only where an element's atoms differ by 0.05 e or more.", "A Bader charge is not an oxidation state: in a salt it's usually smaller, and in an alloy it also counts how the atoms share the space.", "Our own script averages the atoms' charges, and gives any maximum of the density on a bond between two like atoms of a non-metal or metalloid to those atoms.", "Electrons between the atoms, as in an electride, count as an atom's unless the density has a maximum there.", "The remaining notes are on the crystal's structure and ground state.", "r²SCAN can give a metal moments that are too large, or that the real one lacks, and can choose the wrong order."], "values": {"mean_charges_e": {"Ni": -0.55, "Cu": 0.04, "Al": 2.06}, "charges_of_unlike_sites_e": {"Ni1": -0.04, "Ni2": -0.68, "Ni3": -0.66, "Ni4": -0.69, "Ni5": -0.36, "Ni6": -0.68}, "mean_basin_volumes_Å3": {"Ni": 12.5, "Cu": 10.6, "Al": 4.9}}, "structure": {"cell": {"a": 3.522, "c": 17.601}, "sites": [["Ni", "1a", 0, 0, 0], ["Ni", "2e", 0, 0.5, 0.5], ["Ni", "2g", 0, 0, 0.1993], ["Ni", "2g", 0, 0, 0.3997], ["Ni", "4i", 0, 0.5, 0.0989], ["Ni", "4i", 0, 0.5, 0.2993], ["Cu", "1c", 0.5, 0.5, 0], ["Al", "2h", 0.5, 0.5, 0.1989], ["Al", "2h", 0.5, 0.5, 0.3999]], "relaxed_in": "r²SCAN", "starting_structure": "a calculated one from the Alexandria database"}, "ground_state": {"method": "r²SCAN", "program": "our DFT code", "energy_above_hull_meV_per_atom": 16, "magnetic_order": "ferromagnetic"}, "run_times": {"this_property": ["Our DFT code, r²SCAN single point with Bader charges (20 atoms, 968 k-points, spin-polarised): 3.1 min on 16 vCPUs (Intel Xeon)."]}}